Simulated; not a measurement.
{"formula": "NaVO3", "space_group": "C2/c", "property": "relaxed structure and ground state", "method": {"name": "vdW-DF2", "program": "VASP 6.6.1", "in_general": "The crystal is relaxed with density functional theory in VASP, a plane-wave PAW code, using vdW-DF2, a nonlocal van der Waals functional, with spin. DFT starts from a learned potential's guess (PET-MAD or PET-OMat) where that lies near the starting structure, and from the starting structure too where the guess goes far. A few collinear magnetic orders are tried wherever a moment survives, and the relaxation keeps the starting symmetry unless such an order lowers it. All this is at 0 K, for perfectly ordered crystals, without zero-point energy, spin–orbit coupling or a Hubbard U. VASP gives the energies, forces and stresses, and our own optimiser moves the atoms and the cell, with the stress corrected for the finite cutoff.", "caveats": ["It was published in Cc, but has C2/c within 0.1 Å."]}, "values": {"volume_Å3_per_atom": 14.74, "density_g_per_cm3": 2.75, "formation_energy_eV_per_atom": -2.644, "band_gap_eV": 2.98, "least_direct_gap_eV": 3.01, "magnetic_order": "none"}, "structure": {"cell": {"a": 10.85, "b": 9.634, "c": 6.012, "beta": 110.22}, "sites": [["Na", "4e", 0, 0.0881, 0.25], ["Na", "4e", 0, 0.7207, 0.25], ["V", "8f", 0.207, 0.4104, 0.228], ["O", "8f", 0.1278, 0.1002, 0.6674], ["O", "8f", 0.1408, 0.2521, 0.1763], ["O", "8f", 0.148, 0.4971, 0.9391]], "relaxed_in": "vdW-DF2", "starting_structure": "a measured one from the Crystallography Open Database", "before_relaxation": {"space_group": "Cc", "cell": {"a": 10.494, "b": 9.434, "c": 5.863, "beta": 108.8}, "sites": [["Na", "4a", 0, 0.088, 0], ["Na", "4a", 0, 0.295, 0.5], ["V", "4a", 0.2076, 0.4102, 0.9887], ["V", "4a", 0.2925, 0.0897, 0.5109], ["O", "4a", 0.127, 0.099, 0.414], ["O", "4a", 0.143, 0.252, 0.933], ["O", "4a", 0.147, 0.494, 0.213], ["O", "4a", 0.352, 0.008, 0.292], ["O", "4a", 0.356, 0.247, 0.574], ["O", "4a", 0.373, 0.399, 0.085]]}}, "measured": ["Measured at an unlisted temperature, in space group Cc: a = 10.494 Å, b = 9.434 Å, c = 5.863 Å and β = 108.80° (Ferroelectrics 9, 49, 1975; COD 1536810). The relaxed volume is 7.3% larger. The relaxed crystal is more symmetric than the measured one: its cell's shape differs by strains of up to 1.5%, and its atoms are displaced by up to 0.16 Å."], "notes_on_the_results": {"notes": ["Relaxed NaVO₃: space group C2/c, 20 atoms in the primitive cell, 14.74 Å³ per atom, 2.75 g/cm³", "The crystal began in space group Cc with 20 atoms in the primitive cell, and ended within 0.03 Å of this higher symmetry.", "Neighbours: Na1 has 6 O (2 at 2.34, 2 at 2.41 and 2 at 2.44 Å) [NaO₆ octahedron, angles 84 to 95°]. Na2 has 6 O (2 at 2.37, 2 at 2.50 and 2 at 2.65 Å). V has 4 O at 1.67 to 1.84 Å [VO₄ tetrahedron, uneven bonds, angles 105 to 111°]. O1 has 1 V at 1.68 Å and 3 Na (1 at 2.37, 1 at 2.41 and 1 at 2.44 Å). O2 has 1 V at 1.67 Å and 2 Na at 2.34 and 2.50 Å. O3 has 2 V at 1.83 and 1.84 Å (142° apart) and 1 Na at 2.65 Å. The shortest Na–V distance is 3.23 Å, Na–Na 3.45 Å and V–V 3.47 Å.", "DFT ends in this structure both from the starting structure and from a learned potential's guess.", "Formation energy: −2.644 eV per atom, from bcc Na (space group Im-3m), bcc V (space group Im-3m) and O₂ molecules.", "Magnetism: no moments survive from a start with parallel spins.", "Band gap (vdW-DF2): 2.98 eV, indirect, from Γ to the zone-boundary point k = (1, 0, 0). The least direct gap is 3.01 eV, at a point near k = (0.15, 0, −0.2). Here k is in the reciprocal axes of the conventional cell."]}, "run_times": {"this_calculation": ["VASP, vdW-DF2 single point, 2 runs (20 atoms, 18 k-points, spin-polarised, light settings): 72 to 98 s each on 32 vCPUs (AMD EPYC).", "The learned potential PET-OMat, finite-difference Hessian to precondition DFT's relaxation, 3 runs (20 atoms): 12 to 13 s each on 4 vCPUs (AMD EPYC), summing to 37 s.", "VASP, vdW-DF2 relaxation, 3 runs (20 atoms): from 3.9 min (75 k-points, 3 steps) to 5.6 min (18 k-points, 7 steps) on 32 vCPUs (AMD EPYC), summing to 14 min.", "VASP, vdW-DF2 single point with band energies (20 atoms, 36 k-points, bands at 134 k-points): 4.5 min on 32 vCPUs (AMD EPYC).", "Together these used 12 vCPU-hours."]}}